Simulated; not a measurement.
{"formula": "Rb2ZnTiS4", "space_group": "Fddd", "property": "refractive index and optical absorption", "method": {"name": "r²SCAN+rVV10 by independent particles, moved to HSE06's gap, without excitons, local fields, phonons or spin–orbit coupling", "program": "dft", "known_error": "In our tests on 54 crystals with direct gaps over 1.2 eV, it missed the refractive index measured below the gap by 3% on average, while Abbe numbers were about a quarter too high, and absorption near the edge was often only half the measured."}, "notes": ["The onsets share the error of HSE06's gap. In our tests on 150 semiconductors to which it gave 1 to 4 eV, HSE06 missed the measured gap by 0.3 eV on average, and was up to about 1 eV too narrow in ionic ones.", "The remaining notes are on the crystal's structure and ground state.", "The gap in r²SCAN+rVV10 is typically 20 to 30% too narrow, by our tests."], "values": {"refractive_index_at_long_wavelengths": 2.06, "electronic_permittivity": 4.24, "refractive_index_at_589_nm": 2.16, "refractive_index_at_589_nm_by_polarisation": {"along a": 2.25, "along b": 2.13, "along c": 2.09}, "birefringence_at_long_wavelengths": 0.132, "birefringence_at_589_nm": 0.162, "abbe_number": 14, "onset_of_direct_absorption_at_1_per_μm_eV": 3.68, "onset_above_band_gap_eV": 0.22, "onset_of_direct_absorption_at_10_per_μm_eV": 3.93, "direct_absorption_at_589_nm_per_μm": 0, "efficiency_of_an_ideal_solar_cell_0.5_μm_thick_by_direct_absorption_percent": 0.8}, "structure": {"origin_choice": 2, "cell": {"a": 5.668, "b": 13.314, "c": 23.491}, "sites": [["Rb", "16g", 0.125, 0.125, 0.4466], ["Zn", "8a", 0.125, 0.125, 0.125], ["Ti", "8b", 0.125, 0.125, 0.625], ["S", "32h", 0.1142, 0.2777, 0.9287]], "relaxed_in": "r²SCAN+rVV10", "starting_structure": "a guess, made by putting other elements into another crystal's structure, and relaxing or resizing it with learned potentials"}, "ground_state": {"method": "r²SCAN+rVV10", "program": "dft", "energy_above_hull_meV_per_atom": 9, "magnetic_order": "none"}, "notes_on_the_results": {"notes": ["Every transition is moved up by 0.82 eV, which makes the least direct gap 3.46 eV, as in HSE06. That is also its band gap.", "The transition across r²SCAN+rVV10's least direct gap, at Γ, is forbidden or nearly so: its Kane energy 2|p|²/m is under 0.01 eV. The first transition at that point whose mean Kane energy is 1 eV or more lies 0.28 eV higher.", "Some polarisation reaches 1 per μm at 3.59 eV, and at 3.91 eV all of them do, a spread of 0.31 eV. By axis, it is first reached at 3.59 eV along a, 3.90 eV along b and 3.91 eV along c.", "Up to 10 eV, the mean ε₂, smoothed by 0.1 eV, has peaks of 4.8 at 4.7 eV, 6.5 at 6.0 eV and 4.6 at 8.8 eV."]}, "run_times": {"this_property": ["HSE06 single point with band energies (16 atoms, 30 k-points, bands at 4 k-points): 28 s on 16 vCPUs (Intel Xeon).", "r²SCAN+rVV10 single point with independent-particle optics (16 atoms, 48 k-points, 24-point k-mesh for the optics, 155 bands, k·p interpolation between the k-points): 2.1 min on 4 vCPUs (Intel Xeon).", "r²SCAN+rVV10 single point with independent-particle optics (16 atoms, 48 k-points, 1 k-point for the optics, 44 empty bands): 65 s on 4 vCPUs (Intel Xeon).", "Together these used 20 vCPU-minutes."]}}